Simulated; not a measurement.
{"formula": "Y2PdO4", "space_group": "Pbca", "property": "orbital make-up of the electronic states", "method": {"name": "r²SCAN, with Löwdin's projections of the states", "program": "our DFT code", "known_error": "In our tests on 61 crystals, our DFT code and VASP agreed within 0.05 eV on a centre and 1 point on a share nine times in ten, but another choice of orbitals often changes a share by 10 to 60% of itself, and typically moves a centre by 0.1 eV, or by 0.3 for an early metal's d and 0.7 for a metal's p."}, "notes": ["Our DFT code projects the states on free atoms' orbitals, made orthogonal by Löwdin's method, and our own script averages over energy, so counts and shares are approximate.", "A shell's centre is the mean energy of the middle 80% of its filled states, over all its element's atoms, and its marks are the means around their 10% and 90% points. Its count includes its share of the bonds, so a formally empty shell has one too.", "What a shell has below the lowest energy that is counted, as in the 2s bands of N, O and F, is left out, so its count can be short.", "Energies are from the valence-band top, and states are counted down to −12 eV. A shell may have gaps between its marks, so its centre is a mean and needn't be a level. Weight in a distant band can pull a mark far out, and the centre too.", "The shares of the highest filled and the lowest empty state are means over any states that are degenerate with them. Those within 0.3 eV can differ, since a flatter band nearby can outweigh that state.", "The rest of the states lies in shells that aren't named, such as most elements' outer s, or in no orbital, as between the atoms. Most metals' empty p shells aren't projected on, so their neighbours' counts and shares take in part of that weight.", "The d shell of Y is wide enough to take in part of the neighbours' states, so its weight in the filled states can be too high."], "caution": "The crystal's structure or ground state is in some doubt; see the notes after the results.", "values": {"filled_shells": {"Y 4d": {"electrons_per_atom": 1.2, "centre_eV": -2.92, "lower_mark_eV": -4.6, "upper_mark_eV": -1.4}, "Pd 4d": {"electrons_per_atom": 8.6, "centre_eV": -2.28, "lower_mark_eV": -5.2, "upper_mark_eV": -0.4}, "O 2p": {"electrons_per_atom": 4.9, "centre_eV": -2.63, "lower_mark_eV": -4.9, "upper_mark_eV": -0.8}}, "shares_within_0.3_eV_of_the_valence_band_top_percent": {"Pd 4d": 51, "O 2p": 45, "Y 4d": 2, "the rest": 2}, "shares_within_0.3_eV_of_the_conduction_band_bottom_percent": {"Pd 4d": 60, "O 2p": 27, "Y 4d": 3, "the rest": 10}, "shares_of_the_highest_filled_state_percent": {"Pd 4d": 49, "O 2p": 47, "Y 4d": 2, "the rest": 2}, "shares_of_the_lowest_empty_state_percent": {"Pd 4d": 61, "O 2p": 26, "Y 4d": 4, "the rest": 9}}, "structure": {"cell": {"a": 5.54, "b": 5.563, "c": 11.919}, "sites": [["Y", "8c", 0.0089, 0.0382, 0.3416], ["Pd", "4a", 0, 0, 0], ["O", "8c", 0.1801, 0.6809, 0.9902], ["O", "8c", 0.2421, 0.211, 0.7439]], "relaxed_in": "r²SCAN", "starting_structure": "a calculated one from the Open Quantum Materials Database"}, "ground_state": {"method": "r²SCAN", "program": "our DFT code", "energy_above_hull_meV_per_atom": 16, "magnetic_order": "none"}, "notes_on_the_results": {"notes": ["The remaining notes are on the crystal's structure and ground state.", "In our tests on compounds of Rh, Ir, Pd, Pt or Au with oxygen or a halogen, so narrow a gap in r²SCAN was typically 45 to 65% narrower than HSE06's, which may itself be too wide."]}, "run_times": {"this_property": ["Our DFT code, r²SCAN single point with density of states (28 atoms, 108 k-points, 500-point k-mesh for the density of states): 62 s on 16 vCPUs (AMD EPYC)."]}}